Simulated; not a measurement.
{"formula": "Ga2AlCrS6", "space_group": "C2/c", "property": "effective masses", "method": {"name": "r²SCAN without spin–orbit coupling or phonons, as the bare bands' conductivity masses, averaged over each edge's carriers at 300 K", "program": "The DFT code and BoltzTraP2 26.3.1", "known_error": "We have no test on magnets or on bands as narrow as its electrons', whose masses depend strongly on the functional, and whose real carriers often hop as small polarons."}, "notes": ["A carrier's mass is the harmonic mean over directions.", "The distance to the next band is the least at one k-point, among the states within 0.1 eV of the edge.", "Spin–orbit coupling splits a degenerate valence top, and can make the holes' density-of-states mass lighter.", "The moments are held in their order, which a real crystal may have lost at 300 K. Another order, even of nearly the same energy, can halve or double a heavy mass.", "The remaining notes are on the crystal's structure and ground state.", "r²SCAN can choose the wrong magnetic order, or give one to a crystal that really has none."], "caution": "The crystal's structure or ground state is in some doubt; see the notes after the results.", "structure": {"cell": {"a": 11.611, "b": 10.672, "c": 6.2, "beta": 100.48}, "sites": [["Ga", "8f", 0.1836, 0.0939, 0.3001], ["Al", "4e", 0, 0.7604, 0.25], ["Cr", "4e", 0, 0.4113, 0.25], ["S", "8f", 0.1099, 0.413, 0.6221], ["S", "8f", 0.1199, 0.2649, 0.1018], ["S", "8f", 0.1282, 0.0893, 0.63]], "relaxed_in": "r²SCAN", "starting_structure": "a calculated one from the Alexandria database"}, "values": {"electron_mass_mₑ": 4.5, "electron_masses_by_direction_mₑ": {"at 27° from the normal to the ab plane": 3.3, "along [10−1]": 4.4, "along b": 6.9}, "electron_density_of_states_mass_mₑ": 4.3, "effective_density_of_conduction_states_at_300_K_per_cm3": 2.2e+20, "distance_to_the_next_conduction_band_of_its_spin_eV": 0.0, "hole_mass_mₑ": 1.3, "hole_masses_by_direction_mₑ": {"at 4° from the normal to the bc plane": 0.58, "along b": 2.7, "at 4° from c": 3.8}, "hole_density_of_states_mass_mₑ": 3.1, "effective_density_of_valence_states_at_300_K_per_cm3": 1.4e+20, "distance_to_the_next_valence_band_of_its_spin_eV": 0.0}, "ground_state": {"method": "r²SCAN", "program": "dft", "energy_above_hull_meV_per_atom": 40, "magnetic_order": "antiferromagnetic"}, "notes_on_the_results": {"notes": ["Two bands of one spin meet at the valence top.", "The magnetic cell is twice as large as the crystal's primitive cell. That folds the bands, so the next band can be the same one, brought from another wavevector.", "The remaining notes are on the crystal's structure and ground state.", "Without a U, the gap in r²SCAN of a compound with moments on an open d shell can be several times too narrow."]}, "run_times": {"this_property": ["r²SCAN single point with band energies, 9 runs (40 atoms, 54 k-points, spin-polarised): from 23 s (bands at 2 k-points) to 4.7 min (bands at 160 k-points) on 16 vCPUs, summing to 24 min.", "BoltzTraP2, band interpolation and Boltzmann transport (40 atoms, 20 bands, 708 irreducible k-points): 14 s on 4 vCPUs (Intel Xeon).", "Together these used 6.5 vCPU-hours."]}}